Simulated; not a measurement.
{"series": "Permittivity and gap: perovskite SrTiO₃ with n times 1 Ba for Sr, in the lowest arrangement found, as a (110) film at +2% biaxial strain", "what_changes": "the share", "about": "These values are gathered from the members' own records, and the series may have further members that aren't given here. A pair of members is compared in the methods that have both. The methods disagree on it if two put it in opposite orders, each by more than any stated margin, and it's otherwise too close to tell if one is within that margin. Signs are counted likewise. A percentage is null where the mean size is within the margin. Agreement between methods doesn't show that they're right.", "quantities": [{"quantity": "1000 over the static permittivity normal to the film", "methods_and_checks": [{"for": ["n = 0"], "about": "DFT in VASP at 0 K, in small ordered cells, from structures that the learned potential PET-MAD proposed. Each functional has its own relaxations. A ferroelectric cell's permittivity is that of one frozen domain. So a dopant or strain that makes it more polar can lower it here, and yet raise it at room temperature, by bringing the Curie point nearer. No such permittivity has a check against measurements. Of the checks against measurements that bear on such cells, r²SCAN+rVV10 passed 2 and missed 3, as the members' records say. Undoped SrTiO₃ is slightly ferroelectric here in r²SCAN+rVV10 and PBEsol, but not in the LDA, so a change that undoes this can raise its permittivity. The real crystal isn't polar even when cold, because of its ions' quantum motion, which is left out here."}, {"for": ["n = 1 in 4 formula units, Sr₃BaTi₄O₁₂", "n = 3 in 4 formula units, SrBa₃Ti₄O₁₂"], "about": "DFT in VASP at 0 K, in small ordered cells, from structures that the learned potential PET-MAD proposed. Each functional has its own relaxations. A ferroelectric cell's permittivity is that of one frozen domain. So a dopant or strain that makes it more polar can lower it here, and yet raise it at room temperature, by bringing the Curie point nearer. No such permittivity has a check against measurements. Of the checks against measurements that bear on such cells, r²SCAN+rVV10 passed 2 and missed 4, as the members' records say. It missed the check of changes with doping and alloying. A doped cell is one arrangement in one shape of cell, either of which can decide the sign of a change. Undoped SrTiO₃ is slightly ferroelectric here in r²SCAN+rVV10 and PBEsol, but not in the LDA, so a change that undoes this can raise its permittivity. The real crystal isn't polar even when cold, because of its ions' quantum motion, which is left out here."}], "members": [{"member": "n = 0", "note": "By formal charges, its ions' shifts give a polarisation in µC/cm² of 21.2 in r²SCAN+rVV10, 23.7 in PBEsol and 16.1 in the LDA. In the LDA a direction is too flat to resolve, so the value may be as low as 0. Its own record lists a doubt.", "r²SCAN+rVV10": 8.5, "PBEsol": 10.1, "LDA": 4.8}, {"member": "n = 1 in 4 formula units, Sr₃BaTi₄O₁₂", "note": "By formal charges, its ions' shifts give a polarisation in µC/cm² of 24.1 in r²SCAN+rVV10, 25.7 in PBEsol and 20.9 in the LDA. Its own record lists a doubt.", "r²SCAN+rVV10": 10.4, "PBEsol": 10.1, "LDA": 5.6}, {"member": "n = 3 in 4 formula units, SrBa₃Ti₄O₁₂", "note": "By formal charges, its ions' shifts give a polarisation in µC/cm² of 28 in r²SCAN+rVV10, 28.2 in PBEsol and 23.9 in the LDA. Its own record lists a doubt.", "r²SCAN+rVV10": 18.8, "PBEsol": 16.9, "LDA": 11.6}], "agreement": {"margin": 0.4, "all methods": {"on_each_member's_sign": {"agree": 3, "disagree": 0}, "on_each_pair's_order": {"agree": 2, "disagree": 0, "too_close_to_tell": 1}}, "PBEsol against r²SCAN+rVV10": {"on_each_member's_sign": {"agree": 3, "disagree": 0}, "on_each_pair's_order": {"agree": 2, "disagree": 0, "too_close_to_tell": 1}, "mean_difference": -0.2, "mean_absolute_difference_as_percent_of_the_mean_size": 10.1, "mean_absolute_difference_in_changes_between_members_as_percent_of_their_mean_size": 34.0}, "LDA against r²SCAN+rVV10": {"on_each_member's_sign": {"agree": 3, "disagree": 0}, "on_each_pair's_order": {"agree": 3, "disagree": 0}, "mean_difference": -5.23, "mean_absolute_difference_as_percent_of_the_mean_size": 41.6, "mean_absolute_difference_in_changes_between_members_as_percent_of_their_mean_size": 34.0}}}, {"quantity": "1000 over the mean static permittivity", "methods_and_checks": [{"for": ["n = 0"], "about": "DFT in VASP at 0 K, in small ordered cells, from structures that the learned potential PET-MAD proposed. Each functional has its own relaxations. A ferroelectric cell's permittivity is that of one frozen domain. So a dopant or strain that makes it more polar can lower it here, and yet raise it at room temperature, by bringing the Curie point nearer. No such permittivity has a check against measurements. Of the checks against measurements that bear on such cells, r²SCAN+rVV10 passed 2 and missed 3, as the members' records say. Undoped SrTiO₃ is slightly ferroelectric here in r²SCAN+rVV10 and PBEsol, but not in the LDA, so a change that undoes this can raise its permittivity. The real crystal isn't polar even when cold, because of its ions' quantum motion, which is left out here."}, {"for": ["n = 1 in 4 formula units, Sr₃BaTi₄O₁₂", "n = 3 in 4 formula units, SrBa₃Ti₄O₁₂"], "about": "DFT in VASP at 0 K, in small ordered cells, from structures that the learned potential PET-MAD proposed. Each functional has its own relaxations. A ferroelectric cell's permittivity is that of one frozen domain. So a dopant or strain that makes it more polar can lower it here, and yet raise it at room temperature, by bringing the Curie point nearer. No such permittivity has a check against measurements. Of the checks against measurements that bear on such cells, r²SCAN+rVV10 passed 2 and missed 4, as the members' records say. It missed the check of changes with doping and alloying. A doped cell is one arrangement in one shape of cell, either of which can decide the sign of a change. Undoped SrTiO₃ is slightly ferroelectric here in r²SCAN+rVV10 and PBEsol, but not in the LDA, so a change that undoes this can raise its permittivity. The real crystal isn't polar even when cold, because of its ions' quantum motion, which is left out here."}], "members": [{"member": "n = 0", "note": "By formal charges, its ions' shifts give a polarisation in µC/cm² of 21.2 in r²SCAN+rVV10, 23.7 in PBEsol and 16.1 in the LDA. Its own record lists a doubt.", "r²SCAN+rVV10": 8.7, "PBEsol": 10.2, "LDA": 5.0}, {"member": "n = 1 in 4 formula units, Sr₃BaTi₄O₁₂", "note": "By formal charges, its ions' shifts give a polarisation in µC/cm² of 24.1 in r²SCAN+rVV10, 25.7 in PBEsol and 20.9 in the LDA. Its own record lists a doubt.", "r²SCAN+rVV10": 12.0, "PBEsol": 11.4, "LDA": 6.1}, {"member": "n = 3 in 4 formula units, SrBa₃Ti₄O₁₂", "note": "By formal charges, its ions' shifts give a polarisation in µC/cm² of 28 in r²SCAN+rVV10, 28.2 in PBEsol and 23.9 in the LDA. Its own record lists a doubt.", "r²SCAN+rVV10": 22.6, "PBEsol": 20.1, "LDA": 14.2}], "agreement": {"margin": 0.4, "all methods": {"on_each_member's_sign": {"agree": 3, "disagree": 0}, "on_each_pair's_order": {"agree": 3, "disagree": 0}}, "PBEsol against r²SCAN+rVV10": {"on_each_member's_sign": {"agree": 3, "disagree": 0}, "on_each_pair's_order": {"agree": 3, "disagree": 0}, "mean_difference": -0.533, "mean_absolute_difference_as_percent_of_the_mean_size": 10.6, "mean_absolute_difference_in_changes_between_members_as_percent_of_their_mean_size": 28.8}, "LDA against r²SCAN+rVV10": {"on_each_member's_sign": {"agree": 3, "disagree": 0}, "on_each_pair's_order": {"agree": 3, "disagree": 0}, "mean_difference": -6.0, "mean_absolute_difference_as_percent_of_the_mean_size": 41.6, "mean_absolute_difference_in_changes_between_members_as_percent_of_their_mean_size": 33.8}}}, {"quantity": "the permittivity between fields of ±1 MV/cm normal to the film", "methods_and_checks": [{"for": ["n = 0"], "about": "DFT in VASP at 0 K, in small ordered cells, from structures that the learned potential PET-MAD proposed. Each functional has its own relaxations. Of the checks against measurements that bear on such cells, r²SCAN+rVV10 passed none and missed 1, as the members' records say."}, {"for": ["n = 1 in 4 formula units, Sr₃BaTi₄O₁₂", "n = 3 in 4 formula units, SrBa₃Ti₄O₁₂"], "about": "DFT in VASP at 0 K, in small ordered cells, from structures that the learned potential PET-MAD proposed. Each functional has its own relaxations. Of the checks against measurements that bear on such cells, r²SCAN+rVV10 passed none and missed 1, as the members' records say. A doped cell is one arrangement in one shape of cell, either of which can decide the sign of a change."}], "members": [{"member": "n = 0", "note": "The field switches it in every functional. Its own record lists a doubt.", "r²SCAN+rVV10": 251.0, "PBEsol": 282.0, "LDA": 230.0}, {"member": "n = 1 in 4 formula units, Sr₃BaTi₄O₁₂", "note": "The field switches it in the LDA. Its own record lists a doubt.", "r²SCAN+rVV10": 283.0, "PBEsol": 293.0, "LDA": 235.0}, {"member": "n = 3 in 4 formula units, SrBa₃Ti₄O₁₂", "note": "The field switches it in the LDA. Its own record lists a doubt.", "r²SCAN+rVV10": 55.0, "PBEsol": 61.4, "LDA": 302.0}], "agreement": {"margin": 7.0, "all methods": {"on_each_member's_sign": {"agree": 3, "disagree": 0}, "on_each_pair's_order": {"agree": 0, "disagree": 2, "too_close_to_tell": 1}}, "PBEsol against r²SCAN+rVV10": {"on_each_member's_sign": {"agree": 3, "disagree": 0}, "on_each_pair's_order": {"agree": 3, "disagree": 0}, "mean_difference": 15.8, "mean_absolute_difference_as_percent_of_the_mean_size": 8.0, "mean_absolute_difference_in_changes_between_members_as_percent_of_their_mean_size": 10.8}, "LDA against r²SCAN+rVV10": {"on_each_member's_sign": {"agree": 3, "disagree": 0}, "on_each_pair's_order": {"agree": 0, "disagree": 2, "too_close_to_tell": 1}, "mean_difference": 59.3, "mean_absolute_difference_as_percent_of_the_mean_size": 53.7, "mean_absolute_difference_in_changes_between_members_as_percent_of_their_mean_size": 129.4}}}, {"quantity": "the gap, in eV", "methods_and_checks": [{"for": ["n = 0"], "about": "DFT in VASP at 0 K, in small ordered cells, from structures that the learned potential PET-MAD proposed. Each functional has its own relaxations, but for the hybrids and any G₀W₀, which are on the r²SCAN+rVV10 structures. Of the checks against measurements that bear on such cells, HSE06 passed 1 and missed none, as the members' records say."}, {"for": ["n = 1 in 4 formula units, Sr₃BaTi₄O₁₂", "n = 3 in 4 formula units, SrBa₃Ti₄O₁₂"], "about": "DFT in VASP at 0 K, in small ordered cells, from structures that the learned potential PET-MAD proposed. Each functional has its own relaxations, but for the hybrids and any G₀W₀, which are on the r²SCAN+rVV10 structures. Of the checks against measurements that bear on such cells, HSE06 passed 1 and missed none, as the members' records say. A doped cell is one arrangement in one shape of cell, either of which can decide the sign of a change."}], "members": [{"member": "n = 0", "note": "Its own record lists a doubt.", "r²SCAN+rVV10": 2.55, "PBEsol": 2.26, "LDA": 2.1, "HSE06": 3.68, "dielectric-dependent hybrid": 3.68}, {"member": "n = 1 in 4 formula units, Sr₃BaTi₄O₁₂", "note": "Its own record lists a doubt.", "r²SCAN+rVV10": 2.52, "PBEsol": 2.15, "LDA": 1.94, "HSE06": 3.64, "dielectric-dependent hybrid": 3.66}, {"member": "n = 3 in 4 formula units, SrBa₃Ti₄O₁₂", "note": "Its own record lists a doubt.", "r²SCAN+rVV10": 2.77, "PBEsol": 2.35, "LDA": 2.13, "HSE06": 3.9, "dielectric-dependent hybrid": 3.96}], "agreement": {"margin": 0.02, "all methods": {"on_each_member's_sign": {"agree": 3, "disagree": 0}, "on_each_pair's_order": {"agree": 2, "disagree": 0, "too_close_to_tell": 1}}, "PBEsol against r²SCAN+rVV10": {"on_each_member's_sign": {"agree": 3, "disagree": 0}, "on_each_pair's_order": {"agree": 3, "disagree": 0}, "mean_difference": -0.36, "mean_absolute_difference_as_percent_of_the_mean_size": 13.8, "mean_absolute_difference_in_changes_between_members_as_percent_of_their_mean_size": 52.0}, "LDA against r²SCAN+rVV10": {"on_each_member's_sign": {"agree": 3, "disagree": 0}, "on_each_pair's_order": {"agree": 3, "disagree": 0}, "mean_difference": -0.557, "mean_absolute_difference_as_percent_of_the_mean_size": 21.3, "mean_absolute_difference_in_changes_between_members_as_percent_of_their_mean_size": 76.0}, "HSE06 against r²SCAN+rVV10": {"on_each_member's_sign": {"agree": 3, "disagree": 0}, "on_each_pair's_order": {"agree": 3, "disagree": 0}, "mean_difference": 1.13, "mean_absolute_difference_as_percent_of_the_mean_size": 43.1, "mean_absolute_difference_in_changes_between_members_as_percent_of_their_mean_size": 4.0}, "dielectric-dependent hybrid against r²SCAN+rVV10": {"on_each_member's_sign": {"agree": 3, "disagree": 0}, "on_each_pair's_order": {"agree": 2, "disagree": 0, "too_close_to_tell": 1}, "mean_difference": 1.15, "mean_absolute_difference_as_percent_of_the_mean_size": 44.1, "mean_absolute_difference_in_changes_between_members_as_percent_of_their_mean_size": 24.0}}}]}